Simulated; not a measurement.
{"fragment": "CH3F", "formula": "CH3F", "face": "Rh(211)", "about": "Part of a network of reactions for the thermal atomic layer deposition of Rh on itself. The slab was cut from the crystal at rev-vdW-DF2's lattice (a = 3.811 Å), and is 8.4 Å thick, with its lowest 50% of atoms held. It has (111) terraces three atoms wide, between (100) steps. In rev-vdW-DF2's tests of this slab with Cl, CO and an adatom, a finer k-mesh than the energies' moved an energy of adsorption by up to 0.02 eV (1.3%), a wider cell (where the site was the same) by 0.006 eV (0.4%), and more held layers by 0.03 eV (1.7%), where the percentages are of those energies' mean size. The clean slab has no moment in rev-vdW-DF2, but r²SCAN+rVV10 has a magnetic state that is 2 meV an atom lower, which isn't used.", "method": "Plane-wave PAW DFT. rev-vdW-DF2 made the structures and vibrations, from starts that learned potentials proposed, and r²SCAN+rVV10, optB88-vdW and RPBE are single points on those structures. optB88-vdW is close kin to rev-vdW-DF2, so their agreement shows little, and RPBE has no dispersion, so it binds large fragments too weakly. A star marks what is adsorbed. Each fragment is alone in its cell on a clean face, where a film that grows is crowded and rough. Energies are electronic, with no zero-point energy unless they say so. The slab is Rh72, with its lowest 36 atoms held, in a cell of 1.07 nm² by 25 Å, with a dipole correction. Its k-mesh is 2×2 shifted for structures and 3×3 for energies, which are extrapolated from a Gaussian smearing of 0.2 eV. Each energy had a search for lower electronic states. rev-vdW-DF2's also tested for a magnet, and the other methods have spin only where it found one. Free molecules and solids were relaxed in rev-vdW-DF2 too, in cells and meshes of their own, and each method has one cutoff for them and the slab. Atoms count as bonded within 1.22 times the sum of their covalent radii plus 0.1 Å, and hollows of different stacking aren't told apart. Wavenumbers are with the slab held still, so by the reduced mass the stretch of a bond to one of its atoms is too low, by up to about half where that atom is much the lighter.", "search": "The learned potential PET-MAD relaxed 40 starts, which were made by docking it at random sites. It then tried 16 changes to the lowest. Another learned potential relaxed 96 more starts. DFT relaxed 5 of the proposed structures.", "known_errors": ["Against 9 binding energies of H, O and small molecules on Ru, Rh and Ir, derived from measurements, the mean absolute error was 0.33 eV (29% of the mean size) in rev-vdW-DF2, 0.49 (43%) in r²SCAN+rVV10, 0.33 (29%) in optB88-vdW and 0.29 (25%) in RPBE. In rev-vdW-DF2, all of them were too strong. RPBE's error is mostly that of NH₃ and two alkanes, which it binds too weakly or not at all. In rev-vdW-DF2, 7 differences between them of over 0.2 eV (0.61 on average) were 25% off, and 100% had the right sign. So rev-vdW-DF2 missed our pass mark (0.2 eV and 25%, with differences under 50% off and 85% right in sign). Trends between faces are barely tested. No measured case had a halogen, a precursor or a large ligand, or was on Mo or a compound.", "A random 75 early fragments were searched again, about three times as hard and from another seed. In rev-vdW-DF2 that found a state over 0.1 eV lower (3% of a mean formation energy) in 6 of them, by at most 0.8 eV. The larger ones among them had had about 50 to 65 starts on PET-MAD, where later ones have 112."], "adsorption_energy_eV": {"reaction": "CH3F(g) → CH3F*", "rev-vdW-DF2": -0.35, "r²SCAN+rVV10": -0.49, "optB88-vdW": -0.4, "RPBE": 0.06, "range": "0.55 eV, 169% of their mean size (0.14 eV without RPBE)", "signs": "differ, but only by RPBE's"}, "formation_energy_eV": {"reaction": "CH4(g) + HF(g) → CH3F* + H2(g)", "rev-vdW-DF2": 0.76, "r²SCAN+rVV10": 0.71, "optB88-vdW": 0.67, "RPBE": 1.27, "range": "0.60 eV, 70% of their mean size (0.09 eV without RPBE)", "signs": "agree"}, "desorption": {"about": "Whole, by detailed balance with an ideal gas, assuming that every collision sticks with no barrier, on 15 sites a nm². It may react sooner. The adsorbate's atoms vibrate harmonically on a rigid slab, with imaginary modes and those under 50 cm⁻¹ raised to that, which understates the entropy of what is loosely bound.", "°C": [200, 300, 400], "rev-vdW-DF2_zero_point_change_on_adsorbing_eV": 0.02, "free_energy_of_adsorption_at_10_Pa_eV": {"rev-vdW-DF2": [0.66, 0.86, 1.05], "r²SCAN+rVV10": [0.52, 0.71, 0.91], "optB88-vdW": [0.61, 0.8, 0.99]}, "log10_rate_constant_per_s": {"rev-vdW-DF2": [11.2, 11.6, 11.9], "r²SCAN+rVV10": [9.7, 10.4, 10.9], "optB88-vdW": [10.6, 11.1, 11.5], "range": [1.5, 1.2, 1.0]}, "unbound_at_this_structure_or_too_weakly_bound_for_a_rate_in": ["RPBE"]}, "in_rev-vdW-DF2": {"bonded": "no bond to the slab", "bonds_to_the_slab_Å": "none, and the nearest contact is 2.45 Å", "own_bonds_Å": {"C1–H2": 1.1, "C1–H3": 1.1, "C1–H4": 1.1, "C1–F5": 1.43}, "bader_charge_e": -0.02, "bader_charges_e": {"C1": 0.49, "H2": 0.05, "H3": 0.04, "H4": 0.05, "F5": -0.64}, "work_function_eV": {"clean": 5.15, "with_it": 4.75}, "largest_move_of_a_slab_atom_Å": 0.04, "wavenumbers_cm-1": "39 50 50 97 102 150 922 1141 1143 1417 1424 1427 2947 3041 3058", "poses_and_their_eV_above_it_on_the_structures_mesh": [["no bond to the slab", 0.0], ["no bond to the slab", 0.03]], "structure_Å": "C1 0.00 0.00 2.56; H2 0.96 -0.23 2.09; H3 0.10 0.12 3.65; H4 -0.46 0.88 2.10; F5 -0.87 -1.11 2.35"}, "run_times": ["a search for a fragment's poses with the learned potential PET-MAD (77 atoms): 131 s on 16 vCPUs (AMD EPYC).", "relaxations with a learned potential, and not DFT (77 atoms): 18 s on one shared H100.", "rev-vdW-DF2 relaxation of a slab, 6 runs (72 to 77 atoms): 34 to 662 s each on 16 vCPUs (AMD EPYC, Intel Xeon).", "rev-vdW-DF2 single point on a slab, with a search for lower electronic states, 3 runs (72 to 77 atoms): 25 to 448 s each on 16 vCPUs (AMD EPYC).", "r²SCAN+rVV10 single point on a slab, with a search for lower electronic states, 2 runs (72 to 77 atoms): 122 to 515 s each on 16 vCPUs (AMD EPYC, Intel Xeon).", "optB88-vdW single point on a slab, with a search for lower electronic states, 2 runs (72 to 77 atoms): 38 to 54 s each on 16 vCPUs (AMD EPYC).", "RPBE single point on a slab, with a search for lower electronic states, 2 runs (72 to 77 atoms): 29 to 43 s each on 16 vCPUs (AMD EPYC).", "rev-vdW-DF2 force constants of an adsorbate by finite differences in the DFT code (77 atoms): 1,104 s on 16 vCPUs (Intel Xeon)."]}